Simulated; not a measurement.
{"formula": "K3La(AsO4)2", "space_group": "P2_1", "property": "Raman spectrum", "method": {"name": "harmonic modes at Γ, from force constants, Born charges and Raman tensors by perturbation theory in r²SCAN, with Placzek's formula for a powder's areas at 532 nm and 300 K, off resonance", "program": "The DFT code, with our own scripts for the modes, their symmetries and their areas", "known_error": "In our tests on 40 insulators, half of 110 measured Raman lines were met within 1.4%, and nine in ten within 7%; the line of largest area was the one that is measured strongest in 8 of 10 crystals (whose spectra we took from memory), and no efficiency was set against a measured one."}, "notes": ["Strongest means of largest area. Widths aren't calculated, and a narrow line may stand taller.", "Only a few kinds of bond are examined in naming a mode's motion, so it may also stretch others.", "Stability away from Γ wasn't calculated.", "The remaining notes are on the crystal's structure and ground state.", "The gap in r²SCAN is typically 20 to 30% too narrow, by our tests."], "caution": "Some of these results are doubtful; see the notes after them.", "structure": {"cell": {"a": 7.618, "b": 5.882, "c": 9.946, "beta": 91.35}, "sites": [["K", "2a", 0.0088, 0, 0.1928], ["K", "2a", 0.1408, 0.5113, 0.407], ["K", "2a", 0.3062, 0.9878, 0.9171], ["La", "2a", 0.4908, 0.484, 0.7089], ["As", "2a", 0.2557, 0.4871, 0.0841], ["As", "2a", 0.301, 0.0143, 0.574], ["O", "2a", 0.0382, 0.4733, 0.0994], ["O", "2a", 0.2095, 0.9923, 0.4178], ["O", "2a", 0.2216, 0.2439, 0.6557], ["O", "2a", 0.2618, 0.7775, 0.6645], ["O", "2a", 0.318, 0.4828, 0.9217], ["O", "2a", 0.3335, 0.7299, 0.1562], ["O", "2a", 0.3504, 0.2623, 0.1649], ["O", "2a", 0.4831, 0.5706, 0.4489]], "relaxed_in": "r²SCAN", "starting_structure": "a calculated one from the Materials Project"}, "values": {"lines_allowed_by_symmetry": 81, "strongest_line_cm-1": 854, "strongest_line_percent_of_area": 17, "strongest_line_efficiency_1e-9_per_cm_per_sr": 62, "total_efficiency_1e-9_per_cm_per_sr": 370, "lines": [{"frequency_cm-1": 46, "symmetry": "A", "area_percent_of_strongest": null, "kinetic_energy_and_motion": "O 49%, La 20%, K 19%"}, {"frequency_cm-1": 62, "symmetry": "B", "area_percent_of_strongest": 2, "kinetic_energy_and_motion": "O 56%, K 30%"}, {"frequency_cm-1": 65, "symmetry": "A", "area_percent_of_strongest": 7, "kinetic_energy_and_motion": "O 51%, K 23%, As 18%"}, {"frequency_cm-1": 67, "symmetry": "A", "area_percent_of_strongest": 1, "kinetic_energy_and_motion": "O 80%; turns AsO₄ groups"}, {"frequency_cm-1": 71, "symmetry": "B", "area_percent_of_strongest": 2, "kinetic_energy_and_motion": "La 36%, O 33%, As 22%"}, {"frequency_cm-1": 79, "symmetry": "B", "area_percent_of_strongest": 3, "kinetic_energy_and_motion": "K 56%, O 26%"}, {"frequency_cm-1": 82, "symmetry": "B", "area_percent_of_strongest": 2, "kinetic_energy_and_motion": "K 64%, O 18%"}, {"frequency_cm-1": 85, "symmetry": "A", "area_percent_of_strongest": 3, "kinetic_energy_and_motion": "K 69%, O 19%"}, {"frequency_cm-1": 86, "symmetry": "A", "area_percent_of_strongest": 5, "kinetic_energy_and_motion": "K 82%"}, {"frequency_cm-1": 92, "symmetry": "B", "area_percent_of_strongest": 3, "kinetic_energy_and_motion": "K 57%, O 34%"}, {"frequency_cm-1": 99, "symmetry": "B", "area_percent_of_strongest": 2, "kinetic_energy_and_motion": "K 57%, O 29%"}, {"frequency_cm-1": 100, "symmetry": "A", "area_percent_of_strongest": 7, "kinetic_energy_and_motion": "K 32%, As 29%, O 27%"}, {"frequency_cm-1": 104, "symmetry": "A", "area_percent_of_strongest": 1, "kinetic_energy_and_motion": "K 53%, O 23%, La 18%"}, {"frequency_cm-1": 109, "symmetry": "A", "area_percent_of_strongest": 3, "kinetic_energy_and_motion": "K 44%, O 20%, La 19%"}, {"frequency_cm-1": 112, "symmetry": "B", "area_percent_of_strongest": 3, "kinetic_energy_and_motion": "K 69%, O 23%"}, {"frequency_cm-1": 113, "symmetry": "A", "area_percent_of_strongest": 5, "kinetic_energy_and_motion": "K 62%, O 22%"}, {"frequency_cm-1": 115, "symmetry": "B", "area_percent_of_strongest": 1, "kinetic_energy_and_motion": "K 51%, O 30%"}, {"frequency_cm-1": 117, "symmetry": "A", "area_percent_of_strongest": 2, "kinetic_energy_and_motion": "K 46%, La 25%, O 16%"}, {"frequency_cm-1": 120, "symmetry": "A", "area_percent_of_strongest": "<1", "kinetic_energy_and_motion": "K 58%, O 27%"}, {"frequency_cm-1": 125, "symmetry": "B", "area_percent_of_strongest": "<1", "kinetic_energy_and_motion": "K 56%, O 26%"}, {"frequency_cm-1": 129, "symmetry": "A", "area_percent_of_strongest": 2, "kinetic_energy_and_motion": "O 40%, K 37%, La 18%"}, {"frequency_cm-1": 130, "symmetry": "B", "area_percent_of_strongest": 4, "kinetic_energy_and_motion": "K 49%, O 32%"}, {"frequency_cm-1": 133, "symmetry": "A", "area_percent_of_strongest": 6, "kinetic_energy_and_motion": "O 45%, K 28%, As 19%"}, {"frequency_cm-1": 137, "symmetry": "B", "area_percent_of_strongest": 1, "kinetic_energy_and_motion": "O 31%, As 29%, K 28%"}, {"frequency_cm-1": 138, "symmetry": "A", "area_percent_of_strongest": 1, "kinetic_energy_and_motion": "K 61%, O 24%"}, {"frequency_cm-1": 140, "symmetry": "B", "area_percent_of_strongest": 4, "kinetic_energy_and_motion": "K 45%, O 40%"}, {"frequency_cm-1": 143, "symmetry": "B", "area_percent_of_strongest": "<1", "kinetic_energy_and_motion": "K 40%, O 39%"}, {"frequency_cm-1": 143, "symmetry": "A", "area_percent_of_strongest": 1, "kinetic_energy_and_motion": "K 48%, O 33%, As 19%"}, {"frequency_cm-1": 146, "symmetry": "B", "area_percent_of_strongest": 2, "kinetic_energy_and_motion": "O 55%, K 35%"}, {"frequency_cm-1": 147, "symmetry": "A", "area_percent_of_strongest": 2, "kinetic_energy_and_motion": "O 49%, K 35%"}, {"frequency_cm-1": 152, "symmetry": "B", "area_percent_of_strongest": 2, "kinetic_energy_and_motion": "O 40%, K 34%, As 17%"}, {"frequency_cm-1": 158, "symmetry": "B", "area_percent_of_strongest": 3, "kinetic_energy_and_motion": "K 44%, As 21%, O 20%"}, {"frequency_cm-1": 159, "symmetry": "A", "area_percent_of_strongest": 21, "kinetic_energy_and_motion": "K 50%, As 27%, O 21%"}, {"frequency_cm-1": 163, "symmetry": "A", "area_percent_of_strongest": 2, "kinetic_energy_and_motion": "O 55%, K 16%"}, {"frequency_cm-1": 165, "symmetry": "B", "area_percent_of_strongest": 1, "kinetic_energy_and_motion": "O 50%, As 19%, K 18%"}, {"frequency_cm-1": 167, "symmetry": "A", "area_percent_of_strongest": 2, "kinetic_energy_and_motion": "O 60%, K 15%"}, {"frequency_cm-1": 167, "symmetry": "B", "area_percent_of_strongest": "<1", "kinetic_energy_and_motion": "O 34%, As 27%, K 26%"}, {"frequency_cm-1": 177, "symmetry": "B", "area_percent_of_strongest": "<1", "kinetic_energy_and_motion": "O 60%, K 33%"}, {"frequency_cm-1": 180, "symmetry": "A", "area_percent_of_strongest": 1, "kinetic_energy_and_motion": "O 44%, K 37%"}, {"frequency_cm-1": 187, "symmetry": "A", "area_percent_of_strongest": 6, "kinetic_energy_and_motion": "O 58%, K 21%"}, {"frequency_cm-1": 190, "symmetry": "B", "area_percent_of_strongest": "<1", "kinetic_energy_and_motion": "La 36%, K 34%, O 23%"}, {"frequency_cm-1": 192, "symmetry": "A", "area_percent_of_strongest": 1, "kinetic_energy_and_motion": "O 64%, La 20%"}, {"frequency_cm-1": 195, "symmetry": "B", "area_percent_of_strongest": "<1", "kinetic_energy_and_motion": "O 45%, As 25%, La 16%"}, {"frequency_cm-1": 208, "symmetry": "A", "area_percent_of_strongest": 3, "kinetic_energy_and_motion": "La 41%, O 24%, K 20%"}, {"frequency_cm-1": 209, "symmetry": "B", "area_percent_of_strongest": 6, "kinetic_energy_and_motion": "O 89%; turns AsO₄ groups"}, {"frequency_cm-1": 294, "symmetry": "A", "area_percent_of_strongest": "<1", "kinetic_energy_and_motion": "O 99%; bends AsO₄ groups"}, {"frequency_cm-1": 303, "symmetry": "A", "area_percent_of_strongest": 1, "kinetic_energy_and_motion": "O 97%; bends AsO₄ groups"}, {"frequency_cm-1": 311, "symmetry": "B", "area_percent_of_strongest": 2, "kinetic_energy_and_motion": "O 97%; bends AsO₄ groups"}, {"frequency_cm-1": 317, "symmetry": "A", "area_percent_of_strongest": 7, "kinetic_energy_and_motion": "O 98%; bends AsO₄ groups"}, {"frequency_cm-1": 318, "symmetry": "B", "area_percent_of_strongest": 7, "kinetic_energy_and_motion": "O 99%; bends AsO₄ groups"}, {"frequency_cm-1": 333, "symmetry": "B", "area_percent_of_strongest": 16, "kinetic_energy_and_motion": "O 98%; bends AsO₄ groups"}, {"frequency_cm-1": 345, "symmetry": "A", "area_percent_of_strongest": 31, "kinetic_energy_and_motion": "O 97%; bends AsO₄ groups"}, {"frequency_cm-1": 354, "symmetry": "B", "area_percent_of_strongest": "<1", "kinetic_energy_and_motion": "O 89%; bends AsO₄ groups"}, {"frequency_cm-1": 362, "symmetry": "A", "area_percent_of_strongest": 2, "kinetic_energy_and_motion": "O 72%, As 27%; bends AsO₄ groups"}, {"frequency_cm-1": 370, "symmetry": "B", "area_percent_of_strongest": "<1", "kinetic_energy_and_motion": "O 74%, As 25%; bends AsO₄ groups"}, {"frequency_cm-1": 380, "symmetry": "B", "area_percent_of_strongest": 1, "kinetic_energy_and_motion": "O 68%, As 30%; bends AsO₄ groups"}, {"frequency_cm-1": 382, "symmetry": "A", "area_percent_of_strongest": 2, "kinetic_energy_and_motion": "O 64%, As 35%; bends AsO₄ groups"}, {"frequency_cm-1": 392, "symmetry": "A", "area_percent_of_strongest": 3, "kinetic_energy_and_motion": "O 71%, As 28%; bends AsO₄ groups"}, {"frequency_cm-1": 392, "symmetry": "A", "area_percent_of_strongest": 5, "kinetic_energy_and_motion": "O 77%, As 22%; bends AsO₄ groups"}, {"frequency_cm-1": 394, "symmetry": "B", "area_percent_of_strongest": 5, "kinetic_energy_and_motion": "O 74%, As 25%; bends AsO₄ groups"}, {"frequency_cm-1": 400, "symmetry": "B", "area_percent_of_strongest": 5, "kinetic_energy_and_motion": "O 70%, As 27%; bends AsO₄ groups"}, {"frequency_cm-1": 410, "symmetry": "A", "area_percent_of_strongest": 3, "kinetic_energy_and_motion": "O 77%, As 20%; bends AsO₄ groups"}, {"frequency_cm-1": 423, "symmetry": "B", "area_percent_of_strongest": "<1", "kinetic_energy_and_motion": "O 81%, As 18%; bends AsO₄ groups"}, {"frequency_cm-1": 431, "symmetry": "B", "area_percent_of_strongest": "<1", "kinetic_energy_and_motion": "O 85%; bends AsO₄ groups"}, {"frequency_cm-1": 453, "symmetry": "A", "area_percent_of_strongest": 7, "kinetic_energy_and_motion": "O 84%; bends AsO₄ groups"}, {"frequency_cm-1": 774, "symmetry": "A", "area_percent_of_strongest": 10, "kinetic_energy_and_motion": "O 82%, As 18%; stretches As–O antisymmetrically"}, {"frequency_cm-1": 774, "symmetry": "B", "area_percent_of_strongest": 67, "kinetic_energy_and_motion": "O 82%, As 18%; stretches As–O antisymmetrically"}, {"frequency_cm-1": 777, "symmetry": "A", "area_percent_of_strongest": 55, "kinetic_energy_and_motion": "O 81%, As 19%; stretches As–O antisymmetrically"}, {"frequency_cm-1": 793, "symmetry": "B", "area_percent_of_strongest": 7, "kinetic_energy_and_motion": "O 80%, As 20%; stretches As–O antisymmetrically"}, {"frequency_cm-1": 796, "symmetry": "A", "area_percent_of_strongest": 7, "kinetic_energy_and_motion": "O 81%, As 19%; stretches As–O antisymmetrically"}, {"frequency_cm-1": 798, "symmetry": "B", "area_percent_of_strongest": 4, "kinetic_energy_and_motion": "O 83%, As 17%; stretches As–O antisymmetrically"}, {"frequency_cm-1": 807, "symmetry": "A", "area_percent_of_strongest": 16, "kinetic_energy_and_motion": "O 84%, As 16%; stretches As–O"}, {"frequency_cm-1": 811, "symmetry": "B", "area_percent_of_strongest": 7, "kinetic_energy_and_motion": "O 87%; stretches As–O"}, {"frequency_cm-1": 817, "symmetry": "A", "area_percent_of_strongest": 65, "kinetic_energy_and_motion": "O 94%; stretches As–O"}, {"frequency_cm-1": 819, "symmetry": "B", "area_percent_of_strongest": 7, "kinetic_energy_and_motion": "O 91%; stretches As–O"}, {"frequency_cm-1": 822, "symmetry": "A", "area_percent_of_strongest": 7, "kinetic_energy_and_motion": "O 79%, As 21%; stretches As–O antisymmetrically"}, {"frequency_cm-1": 832, "symmetry": "B", "area_percent_of_strongest": "<1", "kinetic_energy_and_motion": "O 91%; stretches As–O"}, {"frequency_cm-1": 854, "symmetry": "A", "area_percent_of_strongest": 100, "kinetic_energy_and_motion": "O 99%; stretches As–O symmetrically"}, {"frequency_cm-1": 862, "symmetry": "B", "area_percent_of_strongest": 4, "kinetic_energy_and_motion": "O 85%, As 15%; stretches As–O"}, {"frequency_cm-1": 871, "symmetry": "A", "area_percent_of_strongest": 15, "kinetic_energy_and_motion": "O 79%, As 21%; stretches As–O antisymmetrically"}, {"frequency_cm-1": 878, "symmetry": "B", "area_percent_of_strongest": 1, "kinetic_energy_and_motion": "O 83%, As 17%; stretches As–O antisymmetrically"}], "optical_modes_by_where_symmetry_allows_them": {"Raman and infrared": "41A + 40B"}, "mean_electronic_permittivity": 2.89}, "ground_state": {"method": "r²SCAN", "program": "dft", "energy_above_hull_meV_per_atom": 0, "magnetic_order": "none"}, "notes_on_the_results": {"notes": ["Its lines under 50 cm⁻¹ aren't counted among the strongest, in the shares or in the efficiencies. They lie close to the laser's own line, and their areas go nearly as the inverse square of an unsure frequency. As calculated, and in percent of the strongest line above 50 cm⁻¹, the area is 5 at 46 cm⁻¹.", "The line at 774 cm⁻¹ is 67% as strong as the strongest, so the calculation's error could make them change places.", "In the vibration at 854 cm⁻¹, with the largest move of an atom taken as 0.1 Å, the first-order changes of length include 0.00 to +0.10 Å for As–O (1.67 to 1.70 Å long, and changing most at 1.70), −0.10 to 0.00 Å for La–O (2.38 to 2.63 Å long, and changing most at 2.38) and −0.07 to +0.01 Å for K–O (2.63 to 3.15 Å long, and changing most at 2.63).", "For the three strongest lines above 50 cm⁻¹, the sites with at least 15% of the kinetic energy are: O7 (33%), O6 (31%), O5 (18%) and O1 (17%) in the A line at 854 cm⁻¹; O6 (41%), O7 (41%) and As1 (18%) in the B line at 774 cm⁻¹; O2 (51%), O4 (23%) and O3 (20%) in the A line at 817 cm⁻¹. An element's sites are numbered in the structure's order.", "Polar modes are given at their transverse frequencies, with only the Raman area that is scattered within about 15 cm⁻¹ of those. Their longitudinal and oblique waves scatter at other frequencies, up to 892 cm⁻¹, and are left out of the lines, the total and the shares."]}, "run_times": {"this_property": ["r²SCAN DFPT Γ-point phonons, permittivity and Born charges with their ground state (28 atoms, 24 k-points, further k-points of its own for the field's response): 89 s on 16 vCPUs (AMD EPYC).", "r²SCAN DFPT Raman tensors and χ⁽²⁾ with their ground state (28 atoms, 12 k-points, 24-point k-mesh for the density and further k-points of its own for the field's response): 1.8 min on 16 vCPUs (AMD EPYC).", "Together these used 52 vCPU-minutes."]}}